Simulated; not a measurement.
{"step": "BCl* + H* → HCl* + B*", "face": "Co(0001)", "about": "Part of a network of reactions for the thermal atomic layer deposition of Co on itself. The slab was cut from the crystal at rev-vdW-DF2's lattice (a = 2.478, c = 4.003 Å), and is 6.0 Å thick, with its lowest 50% of atoms held. It's a magnet in rev-vdW-DF2, with up to 1.7 μB on an atom, and the learned potentials that proposed its structures take no spin. In rev-vdW-DF2's tests of this slab with Cl, CO and an adatom, a finer k-mesh than the energies' moved an energy of adsorption by up to 0.02 eV (1.2%), a wider cell (where the site was the same) by 0.01 eV (0.7%), and more held layers by 0.02 eV (0.9%), where the percentages are of those energies' mean size. r²SCAN+rVV10 makes the clean slab a stronger magnet than rev-vdW-DF2 does (1.80 μB an atom against 1.67), and can stand apart on it: counted from CH₄ and H₂, it puts a C atom 0.67 eV higher, against at most 0.13 on the pure metals without spin.", "method": "Plane-wave PAW DFT in our DFT code. rev-vdW-DF2 made the structures and vibrations, from starts that learned potentials proposed, and r²SCAN+rVV10, optB88-vdW and RPBE are single points on those structures. optB88-vdW is close kin to rev-vdW-DF2, so their agreement shows little, and RPBE has no dispersion, so it binds large fragments too weakly. A star marks what is adsorbed. Each fragment is alone in its cell on a clean face, where a film that grows is crowded and rough. Energies are electronic, with no zero-point energy unless they say so. The slab is Co64, with its lowest 32 atoms held, in a cell of 0.85 nm² by 22.5 Å, with a dipole correction. Its k-mesh is 2×2 shifted for structures and 3×3 shifted for energies, which are extrapolated from a Gaussian smearing of 0.2 eV. Each energy had a search for lower electronic states. rev-vdW-DF2's also tested for a magnet, and the other methods have spin only where it found one. Reactants and products are each at their lowest found, and apart, from runs that aren't among those timed here.", "search": "The learned potential PET-MAD began 36 scans and 80 guesses with the bonds half made, and refined the lowest.", "known_errors": ["Against 9 binding energies of H, O and small molecules on Ru, Rh and Ir, derived from measurements, the mean absolute error was 0.33 eV (29% of the mean size) in rev-vdW-DF2, 0.49 (43%) in r²SCAN+rVV10, 0.33 (29%) in optB88-vdW and 0.29 (25%) in RPBE. In rev-vdW-DF2, all of them were too strong. RPBE's error is mostly that of NH₃ and two alkanes, which it binds too weakly or not at all. In rev-vdW-DF2, 7 differences between them of over 0.2 eV (0.61 on average) were 25% off, and 100% had the right sign. So rev-vdW-DF2 missed our pass mark (0.2 eV and 25%, with differences under 50% off and 85% right in sign). Trends between faces are barely tested. No measured case had a halogen, a precursor or a large ligand, or was on Mo or a compound.", "A random 162 steps were searched again on PET-MAD alone, about three times as hard and from another seed. In rev-vdW-DF2 its top was over 0.1 eV lower (about 14% of a typical barrier) in 24, and that much higher in 11. Only 10 of the lower ones were converged saddles that lead to the products, and those were at most 0.5 eV lower.", "As a test of the program alone, VASP made r²SCAN+rVV10 single points on the same structures for 1099 steps of smaller fragments without spin. Its barriers differed from our DFT code's by a mean 0.004 eV (0.6% of their mean size), and by at most 0.03."], "outcome": "Its barrier is unknown, which doesn't show that the step is slow. The search with the potential found no path from these reactants to these products.", "reaction_energy_eV": {"rev-vdW-DF2": 2.04, "r²SCAN+rVV10": 2.27, "optB88-vdW": 2.02, "RPBE": 2.16, "range": "0.25 eV, 12% of their mean size (0.25 eV without RPBE)", "signs": "agree"}, "run_times": ["a search for a fragment's poses with the learned potential PET-MAD (66 atoms): 121 s on 16 vCPUs (AMD EPYC).", "a search for a step's saddles with the learned potential PET-MAD (67 atoms): 4,654 s on 16 vCPUs (Intel Xeon)."]}